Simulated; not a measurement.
{"formula": "Au4ICl3", "space_group": "Cmm2", "property": "Mössbauer parameters", "of": {"nucleus": "197Au"}, "method": {"name": "r²SCAN+rVV10", "program": "dft", "known_error": "Those of linear gold(I) were 11 to 38% too small, and those of square-planar gold(III) up to 1.9 mm/s off, most of all where the measured one is near zero."}, "notes": ["Spin–orbit coupling is left out, which can move the gradients at and beside Au and I. In our tests it moved some heavy elements' by next to nothing, and Bi's in Bi₂Se₃ by over half.", "The remaining notes are on the crystal's structure and ground state.", "In our tests on compounds of Rh, Ir, Pd, Pt or Au with oxygen or a halogen, the gap in r²SCAN+rVV10 was typically 30 to 50% narrower than HSE06's, which may itself be too wide."], "values": {"sites": {"Au1": {"isomer_shift_mm_per_s": null, "quadrupole_splitting_mm_per_s": -2.89, "Vzz_1e21_V_per_m2": -26.8, "asymmetry": 0.29, "Vzz_axis": "along its bonds to Cl and I"}, "Au2": {"isomer_shift_mm_per_s": null, "quadrupole_splitting_mm_per_s": -2.95, "Vzz_1e21_V_per_m2": -26.7, "asymmetry": 0.48, "Vzz_axis": "towards a neighbouring Cl"}}}, "structure": {"cell": {"a": 5.943, "b": 6.04, "c": 11.675}, "sites": [["Au", "4d", 0.2513, 0, 0], ["Au", "4e", 0, 0.2511, 0.4663], ["I", "2a", 0, 0, 0.8182], ["Cl", "2a", 0, 0, 0.315], ["Cl", "2b", 0, 0.5, 0.159], ["Cl", "2b", 0, 0.5, 0.6196]], "relaxed_in": "r²SCAN+rVV10", "starting_structure": "a calculated one from the Open Quantum Materials Database"}, "ground_state": {"method": "r²SCAN+rVV10", "program": "dft", "energy_above_hull_meV_per_atom": 28, "magnetic_order": "none"}, "notes_on_the_results": {"notes": ["The parameters are for atoms at rest. Velocities are for the γ ray of 77.3 keV. The splitting has the sign of eQVzz, for the ground level's tabulated quadrupole moment Q of +547 mb (Stone, IAEA, INDC(NDS)-0833, 2021). A site's number counts its element's sites in the structure's order.", "At Au1 the isomer shift comes out as −0.67 mm/s.", "At Au2 the isomer shift comes out as −0.78 mm/s.", "By Löwdin's projections in the DFT code, Au1's d orbitals hold 9.75 electrons, and dxy + dx²−y² − (dxz + dyz)/2 − dz² is +0.17, with z along the axis of Vzz; Au2's d orbitals hold 9.71 electrons, and dxy + dx²−y² − (dxz + dyz)/2 − dz² is +0.23, with z along the axis of Vzz. These counts move charge from anions to cations, so they compare only between sites with like neighbours, and to about 0.03 electron. A positive imbalance makes Vzz more positive, but uneven p orbitals, which aren't counted, often outweigh it.", "The isomer shift is against a source in Pt, from the density at the nucleus by a straight line that is fitted to the measured shifts of 12 sites. It misses those by nearly a fifth of their range, so the shift isn't given as a value."]}, "run_times": {"this_property": ["r²SCAN+rVV10 single point with electric field gradients (8 atoms, 216 k-points): 31 s on 4 vCPUs (Intel Xeon).", "r²SCAN+rVV10 single point (8 atoms, 216 k-points): 19 s on 4 vCPUs (AMD EPYC).", "Together these used 3.3 vCPU-minutes."]}}